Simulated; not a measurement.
{"material": "amorphous Ta₀.₆Al₀.₄O₂.₁ on InGaAs₂", "family": "amorphous insulators on silicon, germanium and other cubic channels", "design": {"channel": "InGaAs2", "host": "Ta", "guest": "Al", "share": 0.4, "nitrogen": 0}, "what": "one periodic stack of amorphous Ta₀.₆Al₀.₄O₂.₁ and InGaAs₂(001), with two interfaces", "formula": "Al19Ga24In24Ta29As40O113", "method": "A stack is periodic, with two abrupt interfaces on InGaAs₂(001), and has no native oxide, interlayer, hydrogen or fixed charge. Both of the channel's faces end in Ga and In. The insulator has just enough extra anions to take the electrons of the faces' cut bonds. The channel is an unstrained, ordered cell of eight atoms, and not a random alloy. The insulator was melted and quenched between the faces by the learned potential PET-MAD, with every mass set to 25 u, under restraints that keep the channel whole, its back bonds free of anions, the anions apart and the film unpolarised. Then r²SCAN relaxed it for up to about eight steps at one k-point, with the channel's inner planes held, and lined up the two sides by the potentials at their atoms. The insulator's edges are medians over 6 cells of the glass alone, which PET-MAD quenched and r²SCAN relaxed. They are from PBE0 with 1/ε∞ of exact exchange, in one snapshot of PET-MAD's zero-point and 300 K vibrations. The channel's edges are HSE06's at r²SCAN's lattice, with the valence edge raised as spin–orbit coupling raises r²SCAN's. The code is our DFT code, but for the channel's lattice and spin–orbit shift and the glass's ε∞, which are VASP's.", "check_against_measurements": {"summary": "This method failed its check, against internal photoemission from one group on 12 channels and photoemission from seven groups on silicon. Between channels, a change in the insulator's conduction edge over the channel's valence edge was 0.68 eV off (root mean square), where 0.5 was allowed and predicting no change gives 0.70. A change of insulator was 0.69 eV off for electrons, against 0.64, and 0.87 for holes, against 0.92. Without silica, both were about twice as far off as predicting no change. Against internal photoemission, the conduction edges of insulators other than silica lay 0.5 eV too low on silicon, on average, and 0.5 eV too high on germanium. Barriers for holes were 0.7 eV too high on average, and Al₂O₃'s and HfO₂'s on silicon 0.9 to 2.3 eV too high. Nine of the alloy channels weren't compared, SiGe among them. The channel's gap, which the barrier for electrons subtracts, is unchecked, as are the density, the permittivity and the bonds.", "properties": {}}, "caveats": ["The potential feels no long-range field, and it sets where the ions near the interface end up, and so the interface's dipole. Melting eight pairs again in r²SCAN moved their mean barriers by up to 0.7 eV, and the standard errors leave that out.", "A stack has a gap if r²SCAN gives it over 0.3 eV at its one k-point. The others are averaged in, and the mean is unsound if they are the majority.", "By our own rule, a cell is partly crystallised if its cations' strongest Bragg peak is over half a perfect crystal's. Glassy ones have 0.15 to 0.4 of it, and some lie between.", "The hybrid's gaps of these glasses can miss those of real films by about 2 eV either way. Silica's is 9.9 eV against a measured 8.9 (Afanas'ev and Stesmans, 2000)."], "this_stack": {"electron_barrier_ev": 2.782, "hole_barrier_ev": 3.064, "r2scan_gap_at_one_k_point_ev": 1.555}, "mean_of_all_stacks": {"electron_barrier_ev": 2.43, "hole_barrier_ev": 3.416, "percent_with_a_gap": 100.0}, "partly_crystallised": false, "strongest_bragg_peak_of_the_cations": 0.163, "mean_atom_of_the_channel_faces": {"bonds_to_insulator_anions": 2.25, "bonds_to_insulator_cations": 0.125, "bonds_along_the_face": 0.0, "share_with_under_four_bonds": 0.062}, "largest_force_left_ev_angstrom": 0.734, "quench_ps": 13.8, "structure_from_learned_potential": {"lattice_angstrom": [[11.782, 0.0, 0.0], [0.0, 11.782, 0.0], [0.0, 0.0, 33.441]], "sites_fractional": [["Ga", 0.004, 0.0315, 0.4315], ["In", 0.2385, 0.2255, 0.436], ["Ga", 0.9604, 0.4651, 0.4247], ["In", 0.2384, 0.7806, 0.4414], ["Ga", 0.5319, 0.0101, 0.4408], ["In", 0.7625, 0.2566, 0.4433], ["Ga", 0.4639, 0.4732, 0.4382], ["In", 0.7624, 0.7453, 0.4517], ["As", 0.1184, 0.3684, 0.3938], ["As", 0.3948, 0.1166, 0.3963], ["As", 0.1036, 0.881, 0.3923], ["As", 0.3769, 0.6367, 0.4026], ["As", 0.6096, 0.3696, 0.3994], ["As", 0.8788, 0.1415, 0.3903], ["As", 0.6223, 0.8596, 0.4002], ["As", 0.8811, 0.635, 0.396], ["Ga", 0.0015, 0.2521, 0.3487], ["In", 0.252, 0.9994, 0.3521], ["Ga", 0.9983, 0.7504, 0.3502], ["In", 0.253, 0.5061, 0.3536], ["Ga", 0.4996, 0.2483, 0.3525], ["In", 0.7463, 0.995, 0.3541], ["Ga", 0.5022, 0.7484, 0.3543], ["In", 0.7439, 0.499, 0.3541], ["As", 0.1151, 0.125, 0.3083], ["As", 0.385, 0.375, 0.3083], ["As", 0.1151, 0.625, 0.3083], ["As", 0.385, 0.875, 0.3083], ["As", 0.6151, 0.125, 0.3083], ["As", 0.885, 0.375, 0.3083], ["As", 0.6151, 0.625, 0.3083], ["As", 0.885, 0.875, 0.3083], ["Ga", 0.0, 0.0, 0.2642], ["In", 0.25, 0.25, 0.2642], ["Ga", 0.0, 0.5, 0.2642], ["In", 0.25, 0.75, 0.2642], ["Ga", 0.5, 0.0, 0.2642], ["In", 0.75, 0.25, 0.2642], ["Ga", 0.5, 0.5, 0.2642], ["In", 0.75, 0.75, 0.2642], ["As", 0.1151, 0.375, 0.2202], ["As", 0.385, 0.125, 0.2202], ["As", 0.1151, 0.875, 0.2202], ["As", 0.385, 0.625, 0.2202], ["As", 0.6151, 0.375, 0.2202], ["As", 0.885, 0.125, 0.2202], ["As", 0.6151, 0.875, 0.2202], ["As", 0.885, 0.625, 0.2202], ["Ga", 0.0, 0.25, 0.1762], ["In", 0.25, 0.0, 0.1762], ["Ga", 0.0, 0.75, 0.1762], ["In", 0.25, 0.5, 0.1762], ["Ga", 0.5, 0.25, 0.1762], ["In", 0.75, 0.0, 0.1762], ["Ga", 0.5, 0.75, 0.1762], ["In", 0.75, 0.5, 0.1762], ["As", 0.1151, 0.125, 0.1321], ["As", 0.385, 0.375, 0.1321], ["As", 0.1151, 0.625, 0.1321], ["As", 0.385, 0.875, 0.1321], ["As", 0.6151, 0.125, 0.1321], ["As", 0.885, 0.375, 0.1321], ["As", 0.6151, 0.625, 0.1321], ["As", 0.885, 0.875, 0.1321], ["Ga", 0.9988, 0.9994, 0.0858], ["In", 0.2547, 0.2456, 0.09], ["Ga", 0.0006, 0.4975, 0.0916], ["In", 0.252, 0.7545, 0.0869], ["Ga", 0.5029, 0.9933, 0.0887], ["In", 0.7538, 0.2512, 0.0842], ["Ga", 0.498, 0.5008, 0.0883], ["In", 0.7447, 0.7564, 0.0871], ["As", 0.1337, 0.3902, 0.0514], ["As", 0.3751, 0.1106, 0.0451], ["As", 0.1129, 0.8748, 0.0416], ["As", 0.402, 0.637, 0.0447], ["As", 0.6073, 0.3776, 0.0393], ["As", 0.9008, 0.1387, 0.0358], ["As", 0.6291, 0.8993, 0.0423], ["As", 0.8773, 0.6097, 0.0499], ["Ga", 0.0469, 0.2716, 0.0013], ["In", 0.2169, 0.0278, 0.9957], ["Ga", 0.9956, 0.7265, 0.0056], ["In", 0.2457, 0.5336, 0.006], ["Ga", 0.4934, 0.2309, 0.0041], ["In", 0.7469, 0.0529, 0.9871], ["Ga", 0.5343, 0.7548, 0.0004], ["In", 0.7389, 0.5142, 0.9966], ["O", 0.8799, 0.5418, 0.6875], ["Al", 0.2249, 0.3471, 0.8388], ["O", 0.8021, 0.4758, 0.9399], ["O", 0.3051, 0.9979, 0.5458], ["O", 0.2075, 0.6435, 0.7774], ["Ta", 0.6133, 0.4324, 0.7399], ["O", 0.3531, 0.3672, 0.4555], ["O", 0.0222, 0.3124, 0.6166], ["Ta", 0.6139, 0.5441, 0.5255], ["O", 0.8924, 0.71, 0.5015], ["O", 0.6074, 0.4461, 0.89], ["O", 0.2963, 0.2955, 0.7937], ["Ta", 0.7717, 0.0208, 0.5001], ["O", 0.3207, 0.796, 0.6965], ["O", 0.897, 0.0491, 0.7742], ["O", 0.5885, 0.1695, 0.8871], ["Ta", 0.7433, 0.09, 0.7685], ["O", 0.8919, 0.8431, 0.9884], ["Ta", 0.6572, 0.3091, 0.6359], ["Al", 0.8485, 0.5656, 0.7379], ["Al", 0.6771, 0.2664, 0.537], ["Al", 0.3467, 0.0629, 0.6289], ["O", 0.4694, 0.6896, 0.7642], ["Ta", 0.6095, 0.6514, 0.7912], ["O", 0.1202, 0.4626, 0.8257], ["O", 0.0051, 0.3857, 0.9651], ["O", 0.1531, 0.6916, 0.652], ["O", 0.2363, 0.9867, 0.8548], ["Ta", 0.1939, 0.0326, 0.5083], ["O", 0.5333, 0.3753, 0.6118], ["Ta", 0.3106, 0.9311, 0.8999], ["Al", 0.7932, 0.7581, 0.5402], ["O", 0.4287, 0.0673, 0.8211], ["O", 0.0258, 0.6796, 0.8337], ["Al", 0.1113, 0.5308, 0.7782], ["O", 0.4939, 0.3113, 0.8344], ["O", 0.6723, 0.0683, 0.4542], ["O", 0.8461, 0.0395, 0.5492], ["O", 0.1119, 0.0362, 0.7902], ["O", 0.9789, 0.5878, 0.7632], ["O", 0.4962, 0.4707, 0.4944], ["O", 0.512, 0.1653, 0.7432], ["Ta", 0.3667, 0.2482, 0.7478], ["O", 0.7335, 0.8567, 0.5049], ["Al", 0.2276, 0.556, 0.6636], ["O", 0.4955, 0.5731, 0.568], ["Al", 0.866, 0.3123, 0.7429], ["O", 0.535, 0.2484, 0.5198], ["Al", 0.5395, 0.7112, 0.5864], ["O", 0.7849, 0.3086, 0.8669], ["O", 0.4587, 0.0629, 0.5945], ["O", 0.9434, 0.3272, 0.6978], ["O", 0.0717, 0.8767, 0.6296], ["O", 0.8678, 0.3936, 0.4562], ["O", 0.5938, 0.4765, 0.7978], ["O", 0.3009, 0.0958, 0.7535], ["O", 0.9128, 0.7831, 0.571], ["O", 0.1143, 0.1108, 0.4597], ["O", 0.701, 0.9139, 0.953], ["O", 0.6947, 0.4163, 0.5379], ["Ta", 0.7614, 0.1465, 0.8797], ["Ta", 0.7137, 0.8309, 0.8633], ["Ta", 0.9105, 0.937, 0.6452], ["O", 0.5922, 0.1394, 0.9743], ["O", 0.9117, 0.9833, 0.6981], ["O", 0.9067, 0.1136, 0.8542], ["O", 0.142, 0.5528, 0.9049], ["Al", 0.4292, 0.8345, 0.6603], ["O", 0.8306, 0.7794, 0.9], ["Ta", 0.5474, 0.0774, 0.6953], ["O", 0.6345, 0.0269, 0.5459], ["O", 0.4093, 0.2359, 0.9531], ["O", 0.9446, 0.5031, 0.8862], ["Ta", 0.9395, 0.4405, 0.6496], ["O", 0.1031, 0.1412, 0.546], ["O", 0.3272, 0.4645, 0.8486], ["O", 0.7662, 0.2006, 0.5026], ["O", 0.3139, 0.9158, 0.637], ["O", 0.5265, 0.9277, 0.681], ["Ta", 0.0813, 0.1724, 0.5995], ["O", 0.1297, 0.7043, 0.4822], ["O", 0.9093, 0.6509, 0.9579], ["Ta", 0.4735, 0.9764, 0.5461], ["O", 0.798, 0.3869, 0.6289], ["Al", 0.0619, 0.5577, 0.8595], ["O", 0.9773, 0.5618, 0.6151], ["O", 0.6752, 0.6799, 0.9812], ["O", 0.6052, 0.757, 0.8959], ["O", 0.1183, 0.4015, 0.7511], ["O", 0.3524, 0.3841, 0.5553], ["O", 0.754, 0.5764, 0.8454], ["O", 0.2561, 0.9334, 0.4708], ["Ta", 0.0099, 0.1541, 0.8142], ["O", 0.7694, 0.9753, 0.6237], ["O", 0.4189, 0.559, 0.9043], ["O", 0.4096, 0.1191, 0.673], ["O", 0.9773, 0.0733, 0.6216], ["O", 0.0008, 0.8439, 0.7616], ["O", 0.0722, 0.1565, 0.7216], ["O", 0.2127, 0.9381, 0.9432], ["Ta", 0.0383, 0.9959, 0.736], ["Ta", 0.2931, 0.0036, 0.799], ["Ta", 0.7666, 0.4631, 0.8828], ["O", 0.1704, 0.2004, 0.9732], ["Ta", 0.0396, 0.7647, 0.5218], ["O", 0.4463, 0.7546, 0.9578], ["O", 0.6363, 0.7957, 0.8136], ["O", 0.462, 0.3829, 0.7406], ["Ta", 0.3961, 0.3129, 0.5094], ["O", 0.7526, 0.2182, 0.7377], ["O", 0.0776, 0.9177, 0.5204], ["O", 0.0996, 0.6122, 0.982], ["O", 0.7114, 0.9855, 0.8714], ["O", 0.1124, 0.4476, 0.671], ["Ta", 0.4907, 0.4677, 0.8503], ["O", 0.6784, 0.6779, 0.5608], ["O", 0.3618, 0.7906, 0.8853], ["O", 0.2952, 0.1898, 0.4992], ["O", 0.14, 0.9276, 0.7033], ["O", 0.2946, 0.583, 0.7098], ["Al", 0.4667, 0.7034, 0.9089], ["O", 0.7031, 0.213, 0.5862], ["O", 0.2203, 0.1429, 0.6224], ["O", 0.1224, 0.2313, 0.8384], ["O", 0.8944, 0.7749, 0.6485], ["O", 0.6695, 0.1377, 0.8161], ["O", 0.1116, 0.7033, 0.5667], ["Ta", 0.3213, 0.7042, 0.7451], ["O", 0.3077, 0.8616, 0.7781], ["O", 0.2715, 0.2855, 0.7037], ["O", 0.3171, 0.5107, 0.6274], ["O", 0.6696, 0.6192, 0.4817], ["Ta", 0.999, 0.527, 0.9416], ["O", 0.5148, 0.6254, 0.8371], ["Al", 0.7351, 0.064, 0.5837], ["O", 0.6227, 0.5829, 0.7314], ["Ta", 0.7832, 0.782, 0.9537], ["Al", 0.4158, 0.4635, 0.5954], ["O", 0.4745, 0.9862, 0.49], ["O", 0.7859, 0.6746, 0.7686], ["O", 0.4979, 0.7317, 0.6341], ["Al", 0.53, 0.1688, 0.8365], ["O", 0.8451, 0.8346, 0.8255], ["O", 0.7984, 0.1377, 0.9314], ["Ta", 0.018, 0.7185, 0.6153], ["Ta", 0.9295, 0.7389, 0.7942], ["Al", 0.2681, 0.2876, 0.9443], ["O", 0.9422, 0.2698, 0.785], ["O", 0.7862, 0.4339, 0.752], ["O", 0.2766, 0.4338, 0.9571], ["Al", 0.1979, 0.8456, 0.6628], ["O", 0.6412, 0.3761, 0.687], ["O", 0.8963, 0.9853, 0.468], ["O", 0.4287, 0.0243, 0.9151], ["O", 0.2483, 0.3299, 0.8942], ["O", 0.6631, 0.9987, 0.7358], ["Ta", 0.1144, 0.3135, 0.7077], ["Al", 0.2853, 0.4854, 0.9046], ["O", 0.6425, 0.1611, 0.66], ["O", 0.4914, 0.8249, 0.5573], ["Al", 0.5093, 0.1394, 0.9302]]}, "structure_after_r2scan": {"lattice_angstrom": [[11.782, 0.0, 0.0], [0.0, 11.782, 0.0], [0.0, 0.0, 33.441]], "sites_fractional": [["Ga", 0.0065, 0.0274, 0.4303], ["In", 0.2396, 0.2259, 0.4354], ["Ga", 0.9598, 0.4666, 0.4255], ["In", 0.2416, 0.7742, 0.4402], ["Ga", 0.5328, 0.0094, 0.4393], ["In", 0.7628, 0.2536, 0.4419], ["Ga", 0.4658, 0.4704, 0.4374], ["In", 0.7633, 0.7445, 0.4505], ["As", 0.1171, 0.3692, 0.3944], ["As", 0.3958, 0.1179, 0.3959], ["As", 0.1049, 0.8766, 0.392], ["As", 0.3814, 0.6345, 0.4019], ["As", 0.6098, 0.3673, 0.3985], ["As", 0.8817, 0.1399, 0.3896], ["As", 0.6226, 0.8576, 0.3995], ["As", 0.8833, 0.6353, 0.3956], ["Ga", 0.0026, 0.2532, 0.3486], ["In", 0.252, 0.999, 0.3525], ["Ga", 0.9984, 0.7499, 0.3496], ["In", 0.2527, 0.5054, 0.3539], ["Ga", 0.4991, 0.2483, 0.3518], ["In", 0.7464, 0.9947, 0.3541], ["Ga", 0.5024, 0.7488, 0.3533], ["In", 0.7447, 0.4992, 0.3544], ["As", 0.1151, 0.125, 0.3083], ["As", 0.385, 0.375, 0.3083], ["As", 0.1151, 0.625, 0.3083], ["As", 0.385, 0.875, 0.3083], ["As", 0.6151, 0.125, 0.3083], ["As", 0.885, 0.375, 0.3083], ["As", 0.6151, 0.625, 0.3083], ["As", 0.885, 0.875, 0.3083], ["Ga", 0.0, 0.0, 0.2642], ["In", 0.25, 0.25, 0.2642], ["Ga", 0.0, 0.5, 0.2642], ["In", 0.25, 0.75, 0.2642], ["Ga", 0.5, 0.0, 0.2642], ["In", 0.75, 0.25, 0.2642], ["Ga", 0.5, 0.5, 0.2642], ["In", 0.75, 0.75, 0.2642], ["As", 0.1151, 0.375, 0.2202], ["As", 0.385, 0.125, 0.2202], ["As", 0.1151, 0.875, 0.2202], ["As", 0.385, 0.625, 0.2202], ["As", 0.6151, 0.375, 0.2202], ["As", 0.885, 0.125, 0.2202], ["As", 0.6151, 0.875, 0.2202], ["As", 0.885, 0.625, 0.2202], ["Ga", 0.0, 0.25, 0.1762], ["In", 0.25, 0.0, 0.1762], ["Ga", 0.0, 0.75, 0.1762], ["In", 0.25, 0.5, 0.1762], ["Ga", 0.5, 0.25, 0.1762], ["In", 0.75, 0.0, 0.1762], ["Ga", 0.5, 0.75, 0.1762], ["In", 0.75, 0.5, 0.1762], ["As", 0.1151, 0.125, 0.1321], ["As", 0.385, 0.375, 0.1321], ["As", 0.1151, 0.625, 0.1321], ["As", 0.385, 0.875, 0.1321], ["As", 0.6151, 0.125, 0.1321], ["As", 0.885, 0.375, 0.1321], ["As", 0.6151, 0.625, 0.1321], ["As", 0.885, 0.875, 0.1321], ["Ga", 0.9976, 0.0012, 0.0871], ["In", 0.2565, 0.244, 0.09], ["Ga", 0.0014, 0.4966, 0.0919], ["In", 0.2573, 0.7491, 0.0883], ["Ga", 0.503, 0.9947, 0.0888], ["In", 0.753, 0.2503, 0.0844], ["Ga", 0.4993, 0.4991, 0.0879], ["In", 0.7471, 0.7547, 0.0879], ["As", 0.1353, 0.3907, 0.0517], ["As", 0.3762, 0.109, 0.0444], ["As", 0.1201, 0.8776, 0.0457], ["As", 0.4093, 0.6406, 0.0444], ["As", 0.609, 0.3764, 0.0392], ["As", 0.8998, 0.1359, 0.0359], ["As", 0.6359, 0.9036, 0.0439], ["As", 0.8783, 0.6081, 0.0501], ["Ga", 0.0453, 0.2685, 0.0033], ["In", 0.2163, 0.0251, 0.9965], ["Ga", 0.0123, 0.7265, 0.0126], ["In", 0.2537, 0.5336, 0.0073], ["Ga", 0.4938, 0.2318, 0.0035], ["In", 0.7431, 0.0519, 0.9863], ["Ga", 0.5432, 0.7658, 0.0007], ["In", 0.7406, 0.5128, 0.995], ["O", 0.8991, 0.5327, 0.686], ["Al", 0.2178, 0.3421, 0.8428], ["O", 0.7407, 0.4567, 0.9364], ["O", 0.3084, 0.9922, 0.5439], ["O", 0.2294, 0.6236, 0.7815], ["Ta", 0.642, 0.4104, 0.7383], ["O", 0.3544, 0.3661, 0.4547], ["O", 0.0275, 0.2995, 0.6146], ["Ta", 0.6192, 0.5405, 0.5239], ["O", 0.8947, 0.7079, 0.4997], ["O", 0.5884, 0.4144, 0.8808], ["O", 0.2883, 0.3188, 0.7953], ["Ta", 0.7737, 0.0173, 0.4981], ["O", 0.3244, 0.7782, 0.6948], ["O", 0.8992, 0.0525, 0.7687], ["O", 0.5857, 0.1569, 0.8846], ["Ta", 0.7456, 0.0917, 0.7646], ["O", 0.9247, 0.8183, 0.9804], ["Ta", 0.6619, 0.3019, 0.633], ["Al", 0.8714, 0.5637, 0.7362], ["Al", 0.6827, 0.2641, 0.5352], ["Al", 0.3476, 0.0501, 0.6268], ["O", 0.4803, 0.6746, 0.7601], ["Ta", 0.6168, 0.627, 0.7907], ["O", 0.1172, 0.4554, 0.8276], ["O", 0.9952, 0.3812, 0.9673], ["O", 0.1578, 0.6777, 0.6506], ["O", 0.2233, 0.9811, 0.8537], ["Ta", 0.1986, 0.0277, 0.5058], ["O", 0.5395, 0.37, 0.6091], ["Ta", 0.2996, 0.9359, 0.9004], ["Al", 0.7979, 0.7562, 0.5387], ["O", 0.4329, 0.0272, 0.825], ["O", 0.0197, 0.671, 0.8359], ["Al", 0.1225, 0.5211, 0.7791], ["O", 0.4876, 0.27, 0.8194], ["O", 0.6727, 0.0686, 0.4531], ["O", 0.8485, 0.0347, 0.5471], ["O", 0.113, 0.0249, 0.7879], ["O", 0.9997, 0.5914, 0.7617], ["O", 0.5005, 0.4662, 0.4933], ["O", 0.5185, 0.1479, 0.7436], ["Ta", 0.3814, 0.253, 0.7579], ["O", 0.735, 0.8534, 0.5036], ["Al", 0.2347, 0.545, 0.6628], ["O", 0.5016, 0.5689, 0.5667], ["Al", 0.884, 0.308, 0.7428], ["O", 0.5406, 0.2458, 0.5182], ["Al", 0.5462, 0.7068, 0.5848], ["O", 0.7801, 0.2935, 0.867], ["O", 0.4621, 0.0521, 0.5934], ["O", 0.9557, 0.3129, 0.6965], ["O", 0.0773, 0.8615, 0.6289], ["O", 0.8615, 0.3948, 0.4546], ["O", 0.6216, 0.4461, 0.7968], ["O", 0.3103, 0.1019, 0.7631], ["O", 0.9185, 0.7798, 0.5696], ["O", 0.1177, 0.1072, 0.4581], ["O", 0.7184, 0.9009, 0.956], ["O", 0.7012, 0.4135, 0.5363], ["Ta", 0.7614, 0.1296, 0.8781], ["Ta", 0.7075, 0.8115, 0.8629], ["Ta", 0.9127, 0.9221, 0.6411], ["O", 0.5889, 0.1374, 0.9728], ["O", 0.9212, 0.9705, 0.6937], ["O", 0.9069, 0.0992, 0.8525], ["O", 0.1392, 0.5484, 0.904], ["Al", 0.4337, 0.8239, 0.6605], ["O", 0.8232, 0.755, 0.8993], ["Ta", 0.5435, 0.0715, 0.694], ["O", 0.6367, 0.0217, 0.5442], ["O", 0.4079, 0.2416, 0.9532], ["O", 0.9342, 0.4908, 0.8899], ["Ta", 0.95, 0.4259, 0.6482], ["O", 0.107, 0.1343, 0.5431], ["O", 0.3393, 0.4428, 0.8557], ["O", 0.7717, 0.1966, 0.5013], ["O", 0.3183, 0.9034, 0.6364], ["O", 0.5215, 0.9186, 0.6851], ["Ta", 0.0839, 0.1601, 0.5967], ["O", 0.1316, 0.6976, 0.4802], ["O", 0.8886, 0.606, 0.9582], ["Ta", 0.4765, 0.9687, 0.5444], ["O", 0.8075, 0.3755, 0.6284], ["Al", 0.0492, 0.5467, 0.8608], ["O", 0.9891, 0.5466, 0.6128], ["O", 0.6768, 0.6805, 0.9827], ["O", 0.5896, 0.7511, 0.8938], ["O", 0.1145, 0.3938, 0.7505], ["O", 0.357, 0.3796, 0.5541], ["O", 0.7354, 0.5733, 0.8478], ["O", 0.261, 0.9289, 0.4681], ["Ta", 0.0146, 0.1406, 0.8136], ["O", 0.7705, 0.9668, 0.6213], ["O", 0.3999, 0.576, 0.9165], ["O", 0.4085, 0.1111, 0.6702], ["O", 0.9815, 0.0563, 0.617], ["O", 0.0038, 0.8426, 0.761], ["O", 0.0859, 0.1459, 0.7194], ["O", 0.2013, 0.9399, 0.9434], ["Ta", 0.0438, 0.9874, 0.7326], ["Ta", 0.2927, 0.9859, 0.8001], ["Ta", 0.7582, 0.4498, 0.8822], ["O", 0.1678, 0.1962, 0.9756], ["Ta", 0.0425, 0.7596, 0.5197], ["O", 0.4492, 0.7844, 0.9605], ["O", 0.6357, 0.7723, 0.8122], ["O", 0.4855, 0.3716, 0.7431], ["Ta", 0.4012, 0.3098, 0.5081], ["O", 0.7488, 0.2372, 0.7416], ["O", 0.0833, 0.9121, 0.5176], ["O", 0.1005, 0.6146, 0.9836], ["O", 0.7098, 0.9665, 0.8726], ["O", 0.1269, 0.4299, 0.6689], ["Ta", 0.4943, 0.4294, 0.8387], ["O", 0.684, 0.6752, 0.5594], ["O", 0.3533, 0.7962, 0.8876], ["O", 0.3002, 0.1859, 0.4975], ["O", 0.1484, 0.9161, 0.702], ["O", 0.2933, 0.5682, 0.7103], ["Al", 0.4535, 0.7118, 0.9145], ["O", 0.7088, 0.2073, 0.5839], ["O", 0.2214, 0.1293, 0.6205], ["O", 0.127, 0.2178, 0.8381], ["O", 0.8972, 0.7605, 0.6451], ["O", 0.6727, 0.1096, 0.8149], ["O", 0.1143, 0.6956, 0.5644], ["Ta", 0.3299, 0.6897, 0.745], ["O", 0.3063, 0.8483, 0.7749], ["O", 0.289, 0.283, 0.7122], ["O", 0.3281, 0.5059, 0.627], ["O", 0.6722, 0.6164, 0.48], ["Ta", 0.0139, 0.5209, 0.9443], ["O", 0.5036, 0.5889, 0.8291], ["Al", 0.7378, 0.0577, 0.5817], ["O", 0.641, 0.5642, 0.7334], ["Ta", 0.7958, 0.7671, 0.954], ["Al", 0.4226, 0.4588, 0.5935], ["O", 0.477, 0.9813, 0.4884], ["O", 0.8013, 0.6652, 0.7682], ["O", 0.5097, 0.73, 0.6327], ["Al", 0.5331, 0.1342, 0.8345], ["O", 0.8428, 0.8261, 0.8253], ["O", 0.7966, 0.1243, 0.93], ["Ta", 0.0248, 0.7046, 0.6133], ["Ta", 0.9342, 0.7364, 0.7942], ["Al", 0.2617, 0.2836, 0.9459], ["O", 0.9517, 0.2606, 0.7857], ["O", 0.8137, 0.4341, 0.7515], ["O", 0.2605, 0.4295, 0.9588], ["Al", 0.2031, 0.8308, 0.6618], ["O", 0.6487, 0.3748, 0.6834], ["O", 0.8974, 0.9787, 0.466], ["O", 0.4122, 0.0358, 0.9153], ["O", 0.2311, 0.3232, 0.8969], ["O", 0.6843, 0.0027, 0.7274], ["Ta", 0.131, 0.3043, 0.7076], ["Al", 0.288, 0.4852, 0.9074], ["O", 0.6406, 0.1582, 0.6586], ["O", 0.4937, 0.8166, 0.5547], ["Al", 0.5046, 0.1428, 0.9289]]}, "definitions": "The barrier for holes is the channel's valence edge less the insulator's, and that for electrons is the insulator's conduction edge less the channel's. By our own rule, the glass's valence edge passes over one filled level for every 20 anions, which in oxides usually puts it 0.2 to 0.7 eV under the highest, and with nitrogen can put it further. Its conduction edge passes over up to as many empty levels that are spread over fewer than ten atoms.", "run_times": ["r²SCAN and HSE06 on the channel's crystal in our DFT code (8 atoms): 279 s on 16 vCPUs (AMD EPYC).", "melt, quench and vibrations of the glass with PET-MAD, 6 runs (105 atoms): 1,544 to 1,998 s each on 4 vCPUs (AMD EPYC, Intel Xeon).", "r²SCAN relaxation of the glass in our DFT code, 6 runs (105 atoms): 143 to 488 s each on 16 vCPUs (AMD EPYC).", "levels of the glass in our DFT code, once with HSE06 and twice with dielectric-dependent PBE0, 6 runs (105 atoms): 181 to 343 s each on 16 vCPUs (AMD EPYC).", "melt and quench of the insulator on the channel with PET-MAD, 10 runs (249 atoms): 1,349 to 2,766 s each on 16 vCPUs (AMD EPYC).", "r²SCAN relaxation of the stack in our DFT code, 10 runs (249 atoms): 269 to 1,065 s each on 16 vCPUs (AMD EPYC, Intel Xeon)."]}